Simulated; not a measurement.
{"formula": "C22H14", "space_group": "P2_1", "property": "point defect", "of": {"defect": "C vacancy", "site": ["C", "2a", 0.3959, 0.4555, 0.585]}, "method": {"name": "DD-RSH-CAM supercell at one k-point, with the atoms held where r²SCAN+rVV10 left them after a search in PBEsol, and corrected for its size", "program": "VASP 6.6.1, with our DFT code for the band gap and the permittivities, and pydefect 0.10.1 for the correction"}, "notes": ["Only the nearest neighbours are listed, so longer bonds may be left out.", "The remaining notes are on the crystal's structure and ground state.", "In a crystal of molecules, the gap in r²SCAN+rVV10 was typically 35 to 45% narrower than by G₀W₀ in our tests."], "caution": "Some of these results are doubtful; see the notes after them.", "values": {"host_band_gap_eV": 3.97, "stable_charges": [0], "transition_levels": []}, "structure": {"cell": {"a": 8.33, "b": 5.948, "c": 13.329, "beta": 89.36}, "sites": [["C", "2a", -0.0002, 0.0104, 0.1569], ["C", "2a", 0.0381, 1.0091, 0.2573], ["C", "2a", 0.0534, 0.8377, 0.0931], ["C", "2a", 0.1269, 1, 0.4712], ["C", "2a", 0.1291, 0.8336, 0.2991], ["C", "2a", 0.1419, 0.6631, 0.1317], ["C", "2a", 0.1702, 0.9957, 0.5698], ["C", "2a", 0.1718, 0.8265, 0.4039], ["C", "2a", 0.1796, 0.656, 0.2345], ["C", "2a", 0.2604, 0.6423, 0.4414], ["C", "2a", 0.2614, 0.817, 0.6099], ["C", "2a", 0.2682, 0.4741, 0.275], ["C", "2a", 0.2682, 0.9846, 0.783], ["C", "2a", 0.3064, 0.467, 0.374], ["C", "2a", 0.3051, 0.6372, 0.5454], ["C", "2a", 0.3082, 0.8129, 0.7141], ["C", "2a", 0.3156, 0.9729, 0.8818], ["C", "2a", 0.3959, 0.4555, 0.585], ["C", "2a", 0.3982, 0.6267, 0.7498], ["C", "2a", 0.4047, 0.7885, 0.9163], ["C", "2a", 0.4408, 0.4507, 0.6827], ["C", "2a", 0.4451, 0.6184, 0.8509], ["H", "2a", -0.0033, 0.1464, 0.3039], ["H", "2a", 0.025, 0.8423, 0.014], ["H", "2a", 0.0728, 0.6465, 0.8721], ["H", "2a", 0.0577, 0.1419, 0.4449], ["H", "2a", 0.1334, 0.1338, 0.6176], ["H", "2a", 0.1845, 0.5275, 0.0838], ["H", "2a", 0.199, 0.129, 0.7595], ["H", "2a", 0.2818, 0.1067, 0.9332], ["H", "2a", 0.3059, 0.3397, 0.2252], ["H", "2a", 0.3739, 0.3242, 0.4008], ["H", "2a", 0.4307, 0.3171, 0.5371], ["H", "2a", 0.4403, 0.7789, 0.9942], ["H", "2a", 0.4847, 0.975, 0.1249], ["H", "2a", 0.4904, 0.8101, 0.2889]], "relaxed_in": "r²SCAN+rVV10", "starting_structure": "a measured one from the Crystallography Open Database"}, "ground_state": {"method": "r²SCAN+rVV10", "program": "our DFT code", "energy_above_hull_meV_per_atom": 135, "magnetic_order": "none"}, "notes_on_the_results": {"notes": ["Charges from +2 to −2 were calculated, in a supercell of 144 atoms whose images lie 10.2 Å apart. There, at one mean-value k-point, away from Γ, VASP relaxed ten defect structures with PBEsol, and then, with r²SCAN+rVV10, the best at each charge that the defect held. A relaxation stops, often at its first step in the second functional, once it is predicted to gain under 4 meV more in the first or 8 meV in the second, and that gain is counted. One that runs out of steps may have up to 50 meV left. The size correction (after Kumagai and Oba) uses a static permittivity of 2.8 to 4.9 by axis. Of three sites it is on the one that is lowest at a charge of 0, by 0.40 and 1.86 eV in PBEsol. Its other charges were started only there, and on another site its levels may differ. Of the 22 sites that C has, only three were calculated.", "VASP then ran DD-RSH-CAM on three of the defect's structures and on the perfect cell, with the atoms held. Those are the states that were stable in r²SCAN or might become so, and the hybrid hasn't tested any other charge. The valence-band top is the perfect cell's highest level, moved by r²SCAN's step from its k-point to the true top, and the gap of 4.0 eV is DD-RSH-CAM's by our DFT code. DD-RSH-CAM's share of exact exchange falls from 100% at short range to 28% at long range, which is the inverse of the crystal's electronic permittivity, and is half way between at 0.4 Å.", "The defect is neutral at every Fermi level, with no level found in the gap. No positive state was found to be stable in the gap. No negative state was found to be stable in the gap (though the crossing (0/−2) lies only 0.04 eV inside the conduction band).", "Counting from the valence-band top, the study from r²SCAN+rVV10's energies, in HSE06's gap of 3.0 eV, has no level in the gap.", "At a charge of 0, one H atom nearby moves 1.8 Å, into the empty site, and then has 1 C at 1.10 Å, while 2 other H atoms move 1.0 to 1.5 Å, and 3 atoms have between them formed 1 C–H bond of 1.10 Å and 1 C–C bond of 1.51 Å.", "At a charge of −1, DD-RSH-CAM leaves a force of 1.1 eV/Å, net of any in the perfect cell, on an atom of a localised state that misses being stable by 0.37 eV, so that state might gain up to some tenths of an eV by relaxing."], "on_the_method": {"known_error": "This sort of defect wasn't checked systematically, but donors' levels deeper than 0.1 eV were 0.4 eV from measured ones on average, and anion vacancies' 0.2 eV."}}, "run_times": {"this_property": ["Our DFT code, r²SCAN DFPT permittivity and Born charges with their ground state (72 atoms, 24 k-points, further k-points of its own for the field's response): 51 s on 16 vCPUs (Intel Xeon).", "Our DFT code, RPA@r²SCAN dielectric matrix at one q-point with its ground state (72 atoms, 2 k-points, 2,755 empty bands, 100 eV screening cutoff): 5.8 min on 16 vCPUs (Intel Xeon).", "Our DFT code, DD-RSH-CAM single point (72 atoms, 18 k-points): 4.4 min on 32 vCPUs (Intel Xeon).", "Our DFT code, DD-RSH-CAM's screened stand-in single point with band energies (72 atoms, 18 k-points, bands at 1 k-point): 5.1 min on 32 vCPUs (Intel Xeon).", "Our DFT code, r²SCAN single point, 2 runs (72 atoms): 16 s (18 k-points) and 21 s (60 k-points) on 16 vCPUs.", "Our DFT code, r²SCAN single point with band energies, 4 runs (72 atoms): from 16 s (32 k-points, bands at 4 k-points) to 39 s (18 k-points, bands at 23 k-points) on 16 vCPUs, summing to 1.8 min.", "Our DFT code, HSE06 single point with band energies (72 atoms, 18 k-points, bands at 1 k-point): 5.2 min on 32 vCPUs (Intel Xeon).", "Our DFT code, r²SCAN DFPT Γ-point phonons, permittivity and Born charges with their ground state (72 atoms, 24 k-points, further k-points of its own for the field's response): 4.0 min on 16 vCPUs (AMD EPYC).", "pydefect, finite-size charge corrections, 11 runs: 2 to 3 s each on 4 vCPUs, summing to 32 s.", "Its runs, timed or not, include those on the perfect crystal, and the semilocal search for the defect's structures."]}}